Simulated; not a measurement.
{"formula": "C4H10CdCl4F6N2", "space_group": "C2/c", "property": "spin–orbit splittings at the band edges", "method": {"name": "r²SCAN with spin–orbit coupling", "program": "dft", "known_error": "In our tests on 11 semiconductors with no atom heavier than tellurium, r²SCAN's split-off energies were typically 5% under the measured ones (in Carrier and Wei, arXiv:cond-mat/0403409), while its gaps are usually too narrow, and its spin splittings have had only one test against measurement (Sakano et al., arXiv:1205.3005)."}, "notes": ["The bands, and so the gap, were made self-consistent with spin–orbit coupling, with no atom moved.", "The crystal has an inversion, which with time reversal keeps every level twofold, so no band's spins are split.", "The remaining notes are on the crystal's structure and ground state.", "The gap in r²SCAN+rVV10 is typically 20 to 30% too narrow, by our tests."], "values": {"r²SCAN_gap_without_the_coupling_eV": 4.41, "r²SCAN_gap_with_the_coupling_eV": 4.41, "valence_top_at": "Γ", "conduction_bottom_at": "Γ", "valence_spin_splitting_meV": 0, "valence_spin_splitting_coefficient_α_eV_Å": 0, "conduction_spin_splitting_meV": 0, "conduction_spin_splitting_coefficient_α_eV_Å": 0}, "structure": {"cell": {"a": 24.535, "b": 7.187, "c": 7.309, "beta": 87.7}, "sites": [["N", "8f", 0.1491, 0.2249, 0.4721], ["H", "8f", 0.094, 0.2208, 0.7002], ["H", "8f", 0.103, 0.4422, 0.5934], ["H", "8f", 0.1506, 0.2569, 0.3338], ["H", "8f", 0.1519, 0.0807, 0.482], ["H", "8f", 0.1831, 0.2826, 0.5305], ["Cd", "4c", 0.25, 0.25, 0], ["C", "8f", 0.05, 0.2609, 0.4556], ["C", "8f", 0.0991, 0.2933, 0.5697], ["Cl", "8f", 0.1459, 0.2088, 0.0286], ["Cl", "8f", 0.2374, 0.442, 0.6951], ["F", "8f", 0.004, 0.2997, 0.5518], ["F", "8f", 0.0471, 0.0843, 0.3962], ["F", "8f", 0.0521, 0.3708, 0.3061]], "relaxed_in": "r²SCAN+rVV10", "starting_structure": "a measured one from the Crystallography Open Database"}, "ground_state": {"method": "r²SCAN+rVV10", "program": "dft", "energy_above_hull_meV_per_atom": 91, "magnetic_order": "none"}, "notes_on_the_results": {"notes": ["Without the coupling, neither edge is a threefold level that lies clear of the other bands, so no split-off energy is given.", "The remaining notes are on the crystal's structure and ground state.", "Its volume ends 7% smaller than in the measured structure from which it began. The calculation leaves out thermal and zero-point expansion."]}, "run_times": {"this_property": ["r²SCAN single point, 2 runs (54 atoms): 10 s (25 k-points) and 16 s (72 k-points) on 16 vCPUs (AMD EPYC).", "r²SCAN single point with band energies, 2 runs (54 atoms, 25 k-points): 14 s (bands at 12 k-points) and 18 s (bands at 48 k-points) on 16 vCPUs (AMD EPYC).", "r²SCAN+SOC single point with band energies (54 atoms, 25 k-points, with a search for the band edges over many further k-points): 45 s on 16 vCPUs (AMD EPYC).", "Together these used 27 vCPU-minutes."]}}